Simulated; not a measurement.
{"formula": "Mg2PN3", "space_group": "Cmc2_1", "property": "point defect", "of": {"defect": "N vacancy", "site": ["N", "8b", 0.1405, 0.1968, 0.5498]}, "method": {"name": "HSE06 supercell at one k-point, with the atoms held where r²SCAN left them after a search in PBEsol, and corrected for its size", "program": "VASP 6.6.1, with our DFT code for the band gap and the permittivities, and pydefect 0.10.1 for the correction", "known_error": "Seven anion vacancies' levels were 0.5 eV from measured ones on average."}, "notes": ["The remaining notes are on the crystal's structure and ground state.", "The gap in r²SCAN is typically 20 to 30% too narrow, by our tests."], "caution": "Some of these results are doubtful; see the notes after them.", "values": {"host_band_gap_eV": 5.06, "stable_charges": [2, 1, 0, -1, -2, -3], "further_charges_may_be_stable": true, "transition_levels": [{"charges": "+2/+1", "above_valence_band_eV": 0.11, "below_conduction_band_eV": 4.95}, {"charges": "+1/0", "above_valence_band_eV": 3.27, "below_conduction_band_eV": 1.8}, {"charges": "0/-1", "above_valence_band_eV": 3.96, "below_conduction_band_eV": 1.1}, {"charges": "-1/-2", "above_valence_band_eV": 4.66, "below_conduction_band_eV": 0.41}, {"charges": "-2/-3", "above_valence_band_eV": 4.69, "below_conduction_band_eV": 0.37}]}, "structure": {"cell": {"a": 9.723, "b": 5.653, "c": 4.708}, "sites": [["Mg", "8b", 0.1633, 0.1662, 0], ["P", "4a", 0, 0.338, 0.478], ["N", "4a", 0, 0.3901, 0.1236], ["N", "8b", 0.1405, 0.1968, 0.5498]], "relaxed_in": "r²SCAN", "starting_structure": "a calculated one from the Materials Project"}, "ground_state": {"method": "r²SCAN", "program": "our DFT code", "energy_above_hull_meV_per_atom": 0, "magnetic_order": "none"}, "notes_on_the_results": {"notes": ["Charges from +3 to −3 were calculated, in a supercell of 72 atoms whose images lie 9.7 Å apart. There, at one mean-value k-point, away from Γ, VASP relaxed 14 defect structures with PBEsol, and then, with r²SCAN, the best at each charge that the defect held. A relaxation stops, often at its first step in the second functional, once it is predicted to gain under 4 meV more in the first or 8 meV in the second, and that gain is counted. One that runs out of steps may have up to 50 meV left. The size correction (after Kumagai and Oba) uses a static permittivity of 7.4 to 12.8 by axis. Of two sites it is on the one that is lowest at a charge of +3, by 0.50 eV in PBEsol. Its other charges were started only there, and on another site its levels may differ.", "VASP then ran HSE06 on seven of the defect's structures and on the perfect cell, with the atoms held. Those are the states that were stable in r²SCAN or might become so, and the hybrid hasn't tested any other charge. The valence-band top is the perfect cell's highest level, moved by r²SCAN's step from its k-point to the true top, and the gap of 5.1 eV is HSE06's by our DFT code.", "As the Fermi level rises through the gap, the defect's charge seems to go from +2 to +1, then 0, then −1, then −2, then −3. (+2/+1) lies 0.11 eV above the valence-band top and 4.95 eV below the conduction-band bottom. (+1/0) lies 3.27 eV above the valence-band top and 1.80 eV below the conduction-band bottom. (0/−1) lies 3.96 eV above the valence-band top and 1.10 eV below the conduction-band bottom. (−1/−2) lies 4.66 eV above the valence-band top and 0.41 eV below the conduction-band bottom. (−2/−3) lies 4.69 eV above the valence-band top and 0.37 eV below the conduction-band bottom.", "Counting from the valence-band top, the study from r²SCAN's energies, in the same gap, has (+2/+1) at 0.24 eV; (+1/0) at 3.29 eV; (0/−1) at 4.13 eV; (−1/−2) at 4.42 eV; (−2/−3) at 4.77 eV.", "At a charge of +2, with one unpaired electron and 77% of the atoms' spin on one P and three N, its nearest P (at first 1.62 Å away) moves about 0.15 Å outwards. At a charge of +1, its nearest P (at first 1.62 Å away) moves about 0.05 Å inwards. At a charge of 0, with one unpaired electron and 44% of the atoms' spin on one P and one Mg, its nearest P (at first 1.62 Å away) moves by under 0.05 Å on average. At a charge of −1, its nearest P (at first 1.62 Å away) moves about 0.1 Å outwards. At a charge of −2, with one unpaired electron and 56% of the atoms' spin on one N, one Mg and one P, its nearest P (at first 1.62 Å away) moves about 0.35 Å inwards.", "That near the valence-band top, and at so high a charge, (+2/+1) may not lie in the gap at all, given the error of the correction for the cell's size.", "The study in r²SCAN has these doubts, which the hybrid hasn't tested. A separate search, for the crystal's doping limits, found this defect lower, with a formation energy at the valence-band top of 6.12 eV at a charge of −1, 11.16 eV at −2 and 16.16 eV at −3, though perhaps on another site. So a stable charge or a level may be missing or wrong here.", "The charge −2 is stable by only 0.02 eV, which is within this method's error, so it may not be stable at all. HSE06 often makes so wide a gap too narrow, by a few tenths of an eV or, in the widest, by over 2 eV, so levels may lie further from one edge or both than is given, and one just inside the true gap may be missed."]}, "run_times": {"this_property": ["Our DFT code, r²SCAN single point (12 atoms, 72 k-points): 4 s on 4 vCPUs (AMD EPYC).", "Our DFT code, HSE06 single point with band energies (12 atoms, 48 k-points, bands at 5 k-points): 20 s on 16 vCPUs (AMD EPYC).", "Our DFT code, r²SCAN single point with band energies (12 atoms, 126 k-points, bands at 4 k-points): 8 s on 4 vCPUs (AMD EPYC).", "Our DFT code, r²SCAN DFPT Γ-point phonons, permittivity and Born charges with their ground state (12 atoms, 72 k-points, further k-points of its own for the field's response): 19 s on 16 vCPUs (Intel Xeon).", "pydefect, finite-size charge corrections, 23 runs: 2 to 3 s each on 4 vCPUs (AMD EPYC), summing to 48 s.", "Its runs, timed or not, include those on the perfect crystal, and the semilocal search for the defect's structures."]}}